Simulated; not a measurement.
{"step": "CCHCHCHCCHC* → CHCCHCHCHC* + C*", "face": "Ir(111)", "about": "Part of a network of reactions for the thermal atomic layer deposition of Ir on itself. The slab was cut from the crystal at rev-vdW-DF2's lattice (a = 3.859 Å), and is 11.1 Å thick, with its lowest 67% of atoms held. In rev-vdW-DF2's tests of this slab with Cl, CO and an adatom, a finer k-mesh than the energies' moved an energy of adsorption by up to 0.02 eV (1.0%), a wider cell (where the site was the same) by 0.05 eV (2.3%), and more held layers by 0.06 eV (2.9%), where the percentages are of those energies' mean size.", "method": "Plane-wave PAW DFT in our DFT code. rev-vdW-DF2 made the structures and vibrations, from starts that learned potentials proposed, and r²SCAN+rVV10, optB88-vdW and RPBE are single points on those structures. optB88-vdW is close kin to rev-vdW-DF2, so their agreement shows little, and RPBE has no dispersion, so it binds large fragments too weakly. A star marks what is adsorbed. Each fragment is alone in its cell on a clean face, where a film that grows is crowded and rough. Energies are electronic, with no zero-point energy unless they say so. The slab is Ir96, with its lowest 64 atoms held, in a cell of 1.03 nm² by 30 Å, with a dipole correction. Its k-mesh is 2×2 shifted for structures and 3×3 shifted for energies, which are extrapolated from a Gaussian smearing of 0.2 eV. Each energy had a search for lower electronic states. rev-vdW-DF2's also tested for a magnet, and the other methods have spin only where it found one. Wavenumbers are with the slab held still, so by the reduced mass the stretch of a bond to one of its atoms is too low, by up to about half where that atom is much the lighter. Reactants and products are each at their lowest found, and apart, from runs that aren't among those timed here. Atoms count as bonded within 1.22 times the sum of their covalent radii plus 0.1 Å, and hollows of different stacking aren't told apart.", "search": "The learned potential PET-MAD began 18 scans and 40 guesses with the bonds half made, and refined the lowest, which it also tried at 24 other places. Another learned potential climbed from 32 copies of the lowest tops. DFT tried 3 of the lowest paths, and a lower one may exist. Moves between sites and conformers are taken to be faster than the step. One calculator jumped between all these structures, which is the likely cause of any warning on its trajectory's energy.", "known_errors": ["Against 15 barriers of small molecules on Ru, Rh, Ir and NiAl, derived from measurements (three are those of functionals that match molecular beams, one of them RPBE), the mean absolute error was 0.41 eV (46% of the mean size) in rev-vdW-DF2, 0.50 (55%) in r²SCAN+rVV10, 0.35 (39%) in optB88-vdW and 0.16 (18%) in RPBE. On average rev-vdW-DF2 put the 7 from the gas 0.56 eV (77%) too low, the 5 splittings on the surface 0.29 eV (31%) too low and the 3 recombinations 0.28 eV (22%) too high. In rev-vdW-DF2, 29 differences between them of over 0.2 eV (0.87 on average) were 58% off, and 86% had the right sign. So rev-vdW-DF2 missed our pass mark (0.2 eV and 25%, with differences under 50% off and 85% right in sign). RPBE met it. Trends between faces are barely tested. No measured case had a halogen, a precursor or a large ligand, or was on Mo or a silicide.", "A random 162 steps were searched again on PET-MAD alone, about three times as hard and from another seed. In rev-vdW-DF2 its top was over 0.1 eV lower (about 14% of a typical barrier) in 24, and that much higher in 11. Only 10 of the lower ones were converged saddles that lead to the products, and those were at most 0.5 eV lower.", "As a test of the program alone, VASP made r²SCAN+rVV10 single points on the same structures for 1099 steps of smaller fragments without spin. Its barriers differed from our DFT code's by a mean 0.004 eV (0.6% of their mean size), and by at most 0.03."], "outcome": "The top is a saddle that was converged on DFT's forces, with a negative curvature along its mode. DFT relaxations from its two sides gave the structures before and after it. Those could stop at 0.05 eV/Å, so either may be a shelf and no true minimum.", "top_above_the_reactants_eV": {"rev-vdW-DF2": 1.79, "r²SCAN+rVV10": 2.0, "optB88-vdW": 1.57, "RPBE": 1.42, "range": "0.58 eV, 34% of their mean size (0.43 eV without RPBE)"}, "reaction_energy_eV": {"rev-vdW-DF2": 0.13, "r²SCAN+rVV10": 0.08, "optB88-vdW": 0.15, "RPBE": 0.12, "range": "0.07 eV, 58% of their mean size (0.07 eV without RPBE)", "signs": "agree"}, "rates": {"about": "By transition-state theory, at kT/h over the highest in free energy of the top and the two sides, with no tunnelling, diffusion or count of equivalent paths. Where two fragments meet, a constant is per site, and is to be multiplied by both coverages. The adsorbate's atoms vibrate harmonically on a rigid slab, with imaginary modes and those under 50 cm⁻¹ raised to that, which understates the entropy of what is loosely bound.", "°C": [200, 300, 400], "forward": {"rev-vdW-DF2_zero_point_change_to_the_top_eV": -0.07, "rev-vdW-DF2_prefactor_over_the_top_at_300_°C_per_s": "4.5e+13", "log10_rate_constant_per_s": {"rev-vdW-DF2": [-4.7, -1.4, 0.9], "r²SCAN+rVV10": [-7.0, -3.3, -0.7], "optB88-vdW": [-2.4, 0.5, 2.5], "RPBE": [-0.7, 1.9, 3.7], "range": [6.3, 5.2, 4.4], "range_without_RPBE": [4.6, 3.8, 3.2]}}, "backward": {"rev-vdW-DF2_zero_point_change_to_the_top_eV": -0.02, "rev-vdW-DF2_prefactor_over_the_top_at_300_°C_per_s": "4.3e+13", "log10_rate_constant_per_s": {"rev-vdW-DF2": [-3.9, -0.7, 1.4], "r²SCAN+rVV10": [-6.7, -3.1, -0.6], "optB88-vdW": [-1.4, 1.3, 3.2], "RPBE": [0.0, 2.4, 4.2], "range": [6.7, 5.5, 4.8], "range_without_RPBE": [5.3, 4.4, 3.8]}}}, "in_rev-vdW-DF2": {"apart": {"CCHCHCHCCHC*": "C to 3 Ir (×2); C to 1 Ir (×4); C to 2 Ir", "C*": "C to 3 Ir", "CHCCHCHCHC*": "C to 3 Ir; C to 1 Ir (×3); C to 2 Ir (×2)"}, "along_the_path": {"before": {"eV_against_the_top_on_the_structures_mesh": -1.52, "parting_C1–C2_Å": 1.43, "bonded": "C to 3 Ir (×2); C to 1 Ir (×2)"}, "top": {"eV_against_the_top_on_the_structures_mesh": 0.0, "parting_C1–C2_Å": 2.26, "bonded": "C to 3 Ir (×2); C to 1 Ir (×2)"}, "after": {"eV_against_the_top_on_the_structures_mesh": -0.59, "parting_C1–C2_Å": 2.99, "bonded": "C to 3 Ir (×2); C to 2 Ir; C to 1 Ir"}}, "at_the_top": {"bonds_to_the_slab_Å": {"C1–Ir(s)": [1.91, 1.92, 2.08], "C2–Ir(s)": [2.0], "C4–Ir(s)": [2.06], "C11–Ir(s)": [1.99, 2.04, 2.04]}, "own_bonds_Å": {"C2–C4": 1.39, "C4–C5": 1.4, "C5–C7": 1.39, "C7–C9": 1.39, "C9–C11": 1.41}, "bader_charge_e": -0.8, "bader_charges_e": {"C1": -0.44, "C2": -0.14, "C4": -0.1, "C5": 0.01, "C7": 0.01, "C9": 0.01, "C11": -0.36}, "work_function_eV": {"clean": 5.75, "with_it": 4.69}, "d_band_centre_of_the_bonded_atoms_when_clean_eV": -2.13, "largest_move_of_a_slab_atom_Å": 0.37, "wavenumbers_cm-1": "217i 76 187 206 323 355 371 397 428 446 534 546 585 595 665 708 750 831 853 938 1025 1091 1117 1190 1224 1311 1353 1465 1507 3029 3041 3063 3096", "structure_Å": "C1 0.00 0.00 1.14; C2 -2.00 -0.61 2.02; H3 -1.76 -1.31 2.82; C4 -2.68 0.58 2.20; C5 -3.17 0.92 3.47; H6 -2.78 0.32 4.30; C7 -4.14 1.87 3.75; H8 -4.46 2.02 4.78; C9 -4.79 2.57 2.74; H10 -5.61 3.25 2.97; C11 -4.44 2.45 1.37; Ir(s) -1.54 -0.91 0.09; Ir(s) 1.29 -0.92 0.07; Ir(s) -0.17 1.58 0.06; Ir(s) -2.93 1.51 0.37; Ir(s) -5.69 1.49 0.07; Ir(s) -4.27 3.92 0.04"}}, "run_times": ["a search for a fragment's poses with the learned potential PET-MAD (107 atoms): 823 s on 16 vCPUs (AMD EPYC).", "a search for a step's saddles with the learned potential PET-MAD (107 atoms): 1,743 s on 16 vCPUs (AMD EPYC).", "rev-vdW-DF2 search for a saddle and its ends in our DFT code, with the learned potential PET-MAD choosing the steps, 2 runs (107 atoms): 914 to 1,522 s each on 16 vCPUs (AMD EPYC).", "rev-vdW-DF2 relaxation of a slab in our DFT code (96 atoms): 58 s on 16 vCPUs (AMD EPYC).", "rev-vdW-DF2 single point on a slab in our DFT code, with a search for lower electronic states, 3 runs (96 to 107 atoms): 37 to 800 s each on 16 vCPUs (AMD EPYC).", "r²SCAN+rVV10 single point on a slab in our DFT code, with a search for lower electronic states, 2 runs (96 to 107 atoms): 276 to 438 s each on 16 vCPUs (AMD EPYC).", "optB88-vdW single point on a slab in our DFT code, with a search for lower electronic states, 2 runs (96 to 107 atoms): 70 to 128 s each on 16 vCPUs (AMD EPYC).", "RPBE single point on a slab in our DFT code, with a search for lower electronic states, 2 runs (96 to 107 atoms): 52 to 79 s each on 16 vCPUs (AMD EPYC).", "searches for saddles and their ends with a learned potential, and not DFT (107 atoms): 26 s on one shared H100.", "rev-vdW-DF2 force constants of an adsorbate by finite differences in our DFT code, 2 runs (107 atoms): 1,209 to 1,253 s each on 16 vCPUs (AMD EPYC)."]}